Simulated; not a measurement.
{"formula": "La2Pt4Ga3", "space_group": "Cmce", "property": "relaxed structure and formation energy", "method": {"name": "r²SCAN", "program": "our DFT code", "known_error": "On alloys and other crystals with few anions or none in our tests, it missed measured formation enthalpies by 0.05 eV per atom and volumes by 1.5% on average. Its competing phases and elements may have used any of our builds. Put on one zero, their energies agreed within 0.13 meV per atom in nine of ten, but about one magnetic run in fifty ended in another state."}, "notes": ["A learned potential took the relaxation's first steps, and DFT finished it. No distortion of lower symmetry was looked for, except any that an order of spins or orbitals brings, so the crystal may be unstable against one.", "The values with spin–orbit coupling rest on a further run, with no atom moved. All the others leave it out. In our tests on six compounds, our DFT code and VASP differed by 0.01 eV per atom on average in the coupling's effect on the formation energy.", "The hull is built from a list of measured and predicted phases of these elements, in the same method. Most of those were relaxed by a learned potential and then loosely by DFT, which in a few left the potential's cell as it was.", "In our tests the cohesive energies of 22 transition metals missed by 0.4 eV per atom on average, and a compound carries its elements' errors in proportion.", "The states at the Fermi level are averaged over about 0.1 eV.", "A label such as Pt1 counts that element's sites, in the structure's order.", "The formation energy is relative to double hcp La, fcc Pt and α-Ga.", "Our list of phases has no other structure of this formula, so none was compared."], "values": {"formation_energy_eV_per_atom": -1.049, "energy_above_hull_meV_per_atom": 46, "cohesive_energy_eV_per_atom": 5.39, "band_gap_eV": 0.0, "states_at_fermi_level_per_eV_per_atom": 0.5, "unenhanced_sommerfeld_coefficient_mJ_per_K2_per_mol_of_atoms": 1.17, "density_g_per_cm3": 12.23, "volume_Å3_per_atom": 19.11, "magnetic_order": "none", "formation_energy_with_spin_orbit_eV_per_atom": -1.024, "band_gap_with_spin_orbit_eV": 0.0, "states_at_fermi_level_with_spin_orbit_per_eV_per_atom": 0.48, "dimensions_of_bonding": 3, "is_polar": false, "nearest_neighbours_Å": {"Pt–Ga": 2.57, "La–Pt": 3.03}, "neighbours": {"La": "8 Pt at 3.03 to 3.41 Å, 7 Ga at 3.19 to 3.54 Å and 3 La (1 at 3.70 and 2 at 3.75 Å)", "Pt1": "3 Ga (2 at 2.57 and 1 at 2.62 Å), 4 Pt (2 at 2.87 and 2 at 3.15 Å) and 4 La (2 at 3.03 and 2 at 3.30 Å)", "Pt2": "5 Ga (2 at 2.61, 2 at 2.64 and 1 at 2.91 Å), 4 La (3 at 3.15 and 1 at 3.41 Å) and 2 Pt at 3.15 Å", "Ga1": "6 Pt (4 at 2.57 and 2 at 2.91 Å) and 6 La (4 at 3.42 and 2 at 3.54 Å) [icosahedron]", "Ga2": "5 Pt (2 at 2.61, 1 at 2.62 and 2 at 2.64 Å), 2 Ga at 2.87 Å and 4 La (2 at 3.19 and 2 at 3.51 Å)"}, "lowest_mixture_of_other_formulas": [{"formula": "LaPt2Ga2", "space_group": "P4/nmm", "share_of_atoms": 0.556, "formation_energy_eV_per_atom": -1.074, "structure_is_by_analogy": true}, {"formula": "LaPt2Ga", "space_group": "Pnma", "share_of_atoms": 0.444, "formation_energy_eV_per_atom": -1.121, "structure_is_from": "Alexandria"}], "energy_above_that_mixture_meV_per_atom": 46}, "structure": {"cell": {"a": 5.748, "b": 15.858, "c": 7.549}, "sites": [["La", "8f", 0, 0.1085, 0.4098], ["Pt", "8e", 0.25, 0.4369, 0.25], ["Pt", "8f", 0, 0.1831, 0.0231], ["Ga", "4a", 0, 0, 0], ["Ga", "8e", 0.25, 0.2714, 0.25]], "relaxed_in": "r²SCAN", "before_relaxation": {"source": "a calculated one from the Alexandria database", "space_group": "Cmce", "cell": {"a": 5.78, "b": 15.89, "c": 7.633}, "sites": [["La", "8f", 0, 0.1089, 0.4109], ["Pt", "8e", 0.25, 0.4381, 0.25], ["Pt", "8f", 0, 0.1827, 0.0244], ["Ga", "4a", 0, 0, 0], ["Ga", "8e", 0.25, 0.2718, 0.25]]}}, "notes_on_the_results": {"notes": ["The relaxed crystal is itself among the listed phases, one from Alexandria.", "No lower state came from starting with parallel or opposed spins."]}, "run_times": {"relaxation_and_ground_state": ["The learned potential PET-MAD, first guess at the structure, which DFT may not use (18 atoms): 11 s on 4 vCPUs (AMD EPYC).", "Our DFT code, r²SCAN single point, 11 runs: from 18 s (18 atoms, 36 k-points, spin-polarised) to 82 s (18 atoms, 96 k-points, spin-polarised, light settings) on 4 vCPUs, summing to 10 min.", "Our DFT code, r²SCAN single point (36 atoms, 72 k-points, spin-polarised, light settings): 66 s on 16 vCPUs (AMD EPYC).", "Our DFT code, r²SCAN relaxation (18 atoms, 120 k-points, 5 steps): 69 s on 4 vCPUs (Intel Xeon 6975P-C).", "Our DFT code, r²SCAN single point with band energies (18 atoms, 144 k-points, bands at 134 k-points): 1.8 min on 4 vCPUs (Intel Xeon 6975P-C).", "Our DFT code, r²SCAN single point with density of states (18 atoms, 72 k-points, 576-point k-mesh for the density of states): 58 s on 4 vCPUs (Intel Xeon 6975P-C).", "Our DFT code, r²SCAN+SOC single point with density of states (18 atoms, 72 k-points, 576-point k-mesh for the density of states): 6 s on one H100 GPU.", "Together these used 75 vCPU-minutes and 6 s of an H100."]}}